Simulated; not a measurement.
{"formula": "LiFe2Br6", "space_group": "C2/c", "property": "Bader charges", "method": {"name": "r²SCAN+U+rVV10 (U = 2.5 eV on Fe), with Bader's analysis of the density", "program": "our DFT code", "known_error": "In our tests on over 100 crystals, our DFT code's and VASP's mean charges of an element differed by 0.01 e in the median, and by about 0.3 e at most, in perchlorates, where our DFT code's match a calculation with all the electrons."}, "notes": ["Sites are numbered by element in the order of the structure's list, and are given only where an element's atoms differ by 0.05 e or more.", "A Bader charge is not an oxidation state: in a salt it's usually smaller, and in an alloy it also counts how the atoms share the space.", "Our own script averages the atoms' charges, and gives any maximum of the density on a bond between two like atoms of a non-metal or metalloid to those atoms.", "The remaining notes are on the crystal's structure and ground state.", "In our tests on five chlorides and bromides, the gap in r²SCAN with a U was up to 1.5 eV too narrow.", "r²SCAN+U+rVV10 can choose the wrong magnetic order, or give one to a crystal that really has none."], "caution": "The crystal's structure or ground state is in some doubt; see the notes after the results.", "structure": {"cell": {"a": 9.638, "b": 9.142, "c": 13.19, "beta": 111.12}, "sites": [["Li", "4e", 0, 0.2152, 0.25], ["Fe", "8f", 0.224, 0.1305, 0.916], ["Br", "8f", 0.0638, 0.3376, 0.9155], ["Br", "8f", 0.1117, 0.094, 0.4307], ["Br", "8f", 0.2164, 0.3715, 0.243]], "relaxed_in": "r²SCAN+U+rVV10 (U = 2.5 eV on Fe)", "starting_structure": "a guess, made by putting other elements into another crystal's structure, and relaxing or resizing it with learned potentials"}, "values": {"mean_charges_e": {"Li": 0.9, "Fe": 1.31, "Br": -0.59}, "charges_of_unlike_sites_e": {"Br1": -0.51, "Br2": -0.62, "Br3": -0.62}, "mean_basin_volumes_Å3": {"Li": 3.9, "Fe": 13.1, "Br": 40.1}}, "ground_state": {"method": "r²SCAN+U+rVV10", "program": "our DFT code", "energy_above_hull_meV_per_atom": 75, "magnetic_order": "antiferromagnetic"}, "notes_on_the_results": {"notes": ["The remaining notes are on the crystal's structure and ground state.", "The crystal's relaxation moved far from the starting structure."]}, "run_times": {"this_property": ["Our DFT code, r²SCAN+U+rVV10 single point with Bader charges (18 atoms, 75 k-points, spin-polarised): 53 s on 16 vCPUs (AMD EPYC)."]}}